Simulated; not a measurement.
{"formula": "Tb3NTe3", "space_group": "P2_1/c", "property": "Bader charges", "method": {"name": "r²SCAN+rVV10, with Bader's analysis of the density", "program": "our DFT code", "known_error": "In our tests on ten compounds of lanthanides with 4f in the core, our DFT code's charge on the lanthanide was 0.03 to 0.08 e higher than VASP's, and no other element's differed by more."}, "notes": ["Sites are numbered by element in the order of the structure's list, and are given only where an element's atoms differ by 0.05 e or more.", "A Bader charge is not an oxidation state: in a salt it's usually smaller, and in an alloy it also counts how the atoms share the space.", "Our own script averages the atoms' charges, and gives any maximum of the density on a bond between two like atoms of a non-metal or metalloid to those atoms.", "The values leave out spin–orbit coupling.", "The remaining notes are on the crystal's structure and ground state.", "Tb is calculated as trivalent, with its 4f electrons held in the core, so their moment and levels are left out. Its PAW file is pslibrary's, regenerated with an added f projector that was set by agreement with VASP.", "The gap in r²SCAN+rVV10 is typically 20 to 30% too narrow, by our tests.", "With spin–orbit coupling a gap in r²SCAN+rVV10 is usually too narrow, so it needn't be nearer the real one than the gap without.", "The ground state's values with spin–orbit coupling are our DFT code's without it, plus the changes that VASP finds in r²SCAN, since our DFT code can't add it with our PAW files that hold 4f electrons in the core."], "caution": "The crystal's structure or ground state is in some doubt; see the notes after the results.", "values": {"mean_charges_e": {"Tb": 1.82, "N": -1.78, "Te": -1.23}, "charges_of_unlike_sites_e": {"Tb1": 1.88, "Tb2": 1.81, "Tb3": 1.78, "Te1": -1.19, "Te2": -1.23, "Te3": -1.27}, "mean_basin_volumes_Å3": {"Tb": 17.7, "N": 16.2, "Te": 42.8}}, "structure": {"cell": {"a": 8.1, "b": 11.951, "c": 8.635, "beta": 109.14}, "sites": [["Tb", "4e", 0.1023, 0.0228, 0.3605], ["Tb", "4e", 0.2683, 0.709, 0.1574], ["Tb", "4e", 0.3405, 0.0893, 0.7954], ["N", "4e", 0.1735, 0.5344, 0.1238], ["Te", "4e", 0.0075, 0.2339, 0.6863], ["Te", "4e", 0.2744, 0.5204, 0.583], ["Te", "4e", 0.4536, 0.189, 0.5152]], "relaxed_in": "r²SCAN+rVV10", "starting_structure": "a calculated one from the Materials Project"}, "ground_state": {"method": "r²SCAN+rVV10", "program": "our DFT code", "energy_above_hull_meV_per_atom": 0, "magnetic_order_without_4f_moments": "none"}, "notes_on_the_results": {"notes": ["The remaining notes are on the crystal's structure and ground state.", "Learned potentials relaxed some other structures of this formula and put them higher, and DFT didn't calculate them, so one may still be lower.", "The ground state's band edges weren't searched for again with spin–orbit coupling, so its gap with that may be too wide."]}, "run_times": {"this_property": ["Our DFT code, r²SCAN+rVV10 single point with Bader charges (28 atoms, 48 k-points): 45 s on 16 vCPUs (AMD EPYC)."]}}